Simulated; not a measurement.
{"formula": "SrLaPSe", "space_group": "R3m", "property": "Raman spectrum", "method": {"name": "harmonic modes at Γ, from force constants by displacements in r²SCAN+rVV10, and Born charges and Raman tensors by perturbation theory in r²SCAN, with Placzek's formula for a powder's areas at 532 nm and 300 K, off resonance", "program": "The DFT code, with our own scripts for the modes, their symmetries and their areas", "known_error": "In our tests on 40 insulators, half of 110 measured Raman lines were met within 1.4%, and nine in ten within 7%; the line of largest area was the one that is measured strongest in 8 of 10 crystals (whose spectra we took from memory), and no efficiency was set against a measured one."}, "notes": ["Strongest means of largest area. Widths aren't calculated, and a narrow line may stand taller.", "Only a few kinds of bond are examined in naming a mode's motion, so it may also stretch others.", "Stability away from Γ wasn't calculated.", "The remaining notes are on the crystal's structure and ground state.", "The gap in r²SCAN+rVV10 is typically 20 to 30% too narrow, by our tests."], "caution": "Some of these results are doubtful; see the notes after them.", "values": {"lines_allowed_by_symmetry": 6, "strongest_line_cm-1": 169, "strongest_line_percent_of_area": 50, "strongest_line_efficiency_1e-9_per_cm_per_sr": 1100, "total_efficiency_1e-9_per_cm_per_sr": 2100, "lines": [{"frequency_cm-1": 97, "symmetry": "E", "area_percent_of_strongest": 5, "kinetic_energy_and_motion": "La 51%, Sr 40%"}, {"frequency_cm-1": 123, "symmetry": "E", "area_percent_of_strongest": 28, "kinetic_energy_and_motion": "Se 67%, Sr 31%"}, {"frequency_cm-1": 140, "symmetry": "A1", "area_percent_of_strongest": 8, "kinetic_energy_and_motion": "Se 69%, Sr 21%"}, {"frequency_cm-1": 169, "symmetry": "A1", "area_percent_of_strongest": 100, "kinetic_energy_and_motion": "Sr 52%, La 45%"}, {"frequency_cm-1": 208, "symmetry": "E", "area_percent_of_strongest": 13, "kinetic_energy_and_motion": "P 90%; stretches La–P and Sr–P"}, {"frequency_cm-1": 248, "symmetry": "A1", "area_percent_of_strongest": 48, "kinetic_energy_and_motion": "P 90%; stretches Sr–P and La–P"}], "optical_modes_by_where_symmetry_allows_them": {"Raman and infrared": "3A1 + 3E"}, "mean_electronic_permittivity": 7.36}, "structure": {"cell": {"a": 4.346, "c": 21.43}, "sites": [["Sr", "3a", 0, 0, 0], ["La", "3a", 0, 0, 0.4901], ["P", "3a", 0, 0, 0.7523], ["Se", "3a", 0, 0, 0.2444]], "relaxed_in": "r²SCAN+rVV10", "starting_structure": "a calculated one from the Alexandria database"}, "ground_state": {"method": "r²SCAN+rVV10", "program": "dft", "energy_above_hull_meV_per_atom": 65, "magnetic_order": "none"}, "notes_on_the_results": {"notes": ["In the vibration at 169 cm⁻¹, with the largest move of an atom taken as 0.1 Å, the first-order changes of length include +0.03 Å for La–P (2.94 Å long), +0.07 Å for Sr–P (3.11 Å long), −0.06 Å for La–Se (3.13 Å long) and −0.05 Å for Sr–Se (3.15 Å long).", "With a least direct gap of only 1.48 eV in r²SCAN+rVV10, the Raman strengths are rough, and in our test a gap of 1.2 eV gave ZnO the wrong strongest line. They grow fast as a gap narrows, so any error in the gap shows in them, and a laser of 2.33 eV that is near the real gap, or above it, gives other strengths, by resonance.", "Polar modes are given at their transverse frequencies, with only the Raman area that is scattered within about 15 cm⁻¹ of those. Their longitudinal and oblique waves scatter at other frequencies, up to 289 cm⁻¹, and are left out of the lines, the total and the shares."]}, "run_times": {"this_property": ["r²SCAN+rVV10 finite-difference Γ-point phonons with their ground state (4 atoms, 196 k-points): 20 s on 16 vCPUs (Intel Xeon).", "r²SCAN DFPT permittivity and Born charges with their ground state (4 atoms, 196 k-points, further k-points of its own for the field's response): 64 s on 4 vCPUs (Intel Xeon).", "r²SCAN DFPT Raman tensors and χ⁽²⁾ with their ground state (4 atoms, 6×6×6 k-mesh, 12×12×12 k-mesh for the density and further k-points of its own for the field's response): 1.7 min on 16 vCPUs (Intel Xeon).", "Together these used 36 vCPU-minutes."]}}